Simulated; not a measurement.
{"formula": "Li3CeP2", "space_group": "P-3m1", "property": "band gap", "method": {"name": "HSE06, without phonons or spin–orbit coupling", "program": "dft", "known_error": "We have no test on such magnets, and in our tests on 44 magnetic insulators of 3d metals HSE06 missed the measured gap by 0.7 eV on average."}, "notes": ["The least direct gap is taken within one spin.", "The remaining notes are on the crystal's structure and ground state.", "r²SCAN leaves the 4f electron of trivalent Ce at the Fermi level, which can make an insulator a metal. A partly filled 4f shell has several states in r²SCAN, and a calculation can end in one that is up to 0.1 eV per atom above the lowest.", "r²SCAN can give a metal moments that are too large, or that the real one lacks, and can choose the wrong order."], "caution": "The crystal's structure or ground state is in some doubt; see the notes after the results.", "values": {"band_gap_eV": 0.96, "gap_type": "between opposite spins", "valence_top_at": "Γ", "conduction_bottom_at": "L", "least_direct_gap_eV": 1.44, "least_direct_gap_at": "L"}, "structure": {"cell": {"a": 4.203, "c": 6.828}, "sites": [["Li", "1a", 0, 0, 0], ["Li", "2d", "1/3", "2/3", 0.1401], ["Ce", "1b", 0, 0, 0.5], ["P", "2d", "1/3", "2/3", 0.7598]], "relaxed_in": "r²SCAN", "starting_structure": "a calculated one from the Open Quantum Materials Database"}, "ground_state": {"method": "r²SCAN", "program": "dft", "energy_above_hull_meV_per_atom": 0, "band_gap_eV": 0.0, "magnetic_order": "ferromagnetic", "kind_of_order_is_decided_in_this_method": false}, "notes_on_the_results": {"notes": ["The valence top is in the minority spin, and the conduction bottom in the other.", "The structure was relaxed as a metal's, since r²SCAN leaves it no gap.", "The remaining notes are on the crystal's structure and ground state.", "The magnetic order is undecided, since the lowest states are too close to rank with confidence.", "The ground state's bands, in r²SCAN, touch or overlap only slightly, and that functional can close a real gap."]}, "run_times": {"this_property": ["HSE06 single point with band energies, 2 runs (6 atoms, 196 k-points, bands at 4 k-points, spin-polarised): 76 s to 1.8 min each on 16 vCPUs (Intel Xeon).", "PBEsol+U single point, 6 runs (6 atoms, 36 k-points, spin-polarised): 3 to 33 s each on 4 vCPUs, summing to 2.0 min.", "PBEsol+U search for the lowest filling of the orbitals (6 atoms, 36 k-points, spin-polarised, light settings): 3 s on 4 vCPUs (AMD EPYC).", "Together these used 57 vCPU-minutes."]}}